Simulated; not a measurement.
{"formula": "BaYAgTe3", "space_group": "Cmcm", "property": "phonon spectrum", "method": {"name": "harmonic phonons by finite displacements in r²SCAN+rVV10", "program": "The DFT code for the forces and phonopy 4.13 for the interpolation, with our own scripts for the force constants and sums", "known_error": "In our tests of r²SCAN on insulators without moments, the highest optical frequency at Γ, without any longitudinal shift, was typically 1.3% from the measured one (91 crystals) and the entropy at 298 K 1.2% (62), with nine in ten within about 6 and 4%, but one soft polar mode was 30% too low."}, "notes": ["The force constants are from frozen waves at 6 distinct wavevectors, on a superlattice that is at least 9 Å across.", "The LO–TO splitting is from Born charges and ε∞ found by perturbation theory with r²SCAN.", "The optical frequencies at Γ are without the shift of the longitudinal modes.", "On a superlattice under 10 Å across the displacements may be off by 5% or more, since it has few of the long waves on which they rest.", "The sums over the modes are given whether or not the crystal survives to each temperature, and leave out anharmonicity and thermal expansion.", "An instability between the calculated wavevectors could be missed, as could a weak one to a uniform strain.", "The Debye temperature is that of a Debye spectrum with the same mean frequency, and can lie far from the usual one, which rests on the sound waves.", "The dispersion's lines are in the reciprocal axes of the conventional cell, and run from Γ up to the wave that doubles the primitive cell. A point with * is interpolated, which is least sure for the lowest branches, and can make a real mode imaginary. At ζ = 0 the longitudinal modes have their shift for that direction. On a superlattice under 10 Å across, a low mode with * can be off by half or more, as one was in our test of HfVGe.", "Wavevectors q are in the reciprocal axes of the conventional cell. After ≡ comes the shortest equivalent one.", "The values leave out spin–orbit coupling.", "The remaining notes are on the crystal's structure and ground state.", "r²SCAN+rVV10 puts Cu's and Ag's filled d levels too high, so such a compound's gap is typically 0.6 to 1.1 eV too narrow, and can close.", "With spin–orbit coupling a gap in r²SCAN+rVV10 is usually too narrow, so it needn't be nearer the real one than the gap without."], "values": {"has_imaginary_modes": false, "highest_frequency_cm-1": 180, "optical_frequencies_at_gamma_cm-1": [37, 40, 47, 47, 49, 54, 58, 65, 68, 69, 75, 81, 82, 86, 91, 99, 103, 113, 115, 116, 118, 124, 125, 126, 126, 132, 132, 133, 137, 144, 156, 160, 164], "highest_longitudinal_frequency_at_gamma_cm-1": 180, "frequencies_at_zone_boundary_cm-1": {"q = (1, 0, 0) ≡ (0, 1, 0)": [18, 37, 40, 41, 42, 43, 43, 48, 51, 56, 60, 61, 68, 78, 82, 83, 86, 88, 95, 102, 116, 116, 118, 121, 123, 126, 126, 128, 133, 133, 134, 136, 144, 156, 164, 179], "q = (0, 0, 1/2)": [20, 20, 26, 26, 42, 42, 48, 48, 57, 57, 74, 74, 76, 76, 82, 82, 84, 84, 96, 96, 111, 111, 117, 117, 125, 125, 131, 131, 132, 132, 137, 137, 160, 160, 169, 169], "q = (1, 0, 1/2) ≡ (0, 1, 1/2)": [37, 37, 39, 39, 42, 42, 46, 46, 51, 51, 72, 72, 72, 72, 79, 79, 88, 88, 92, 92, 110, 110, 117, 117, 128, 128, 129, 129, 132, 132, 133, 133, 158, 158, 171, 171], "q = (1/2, 1/2, 0)": [40, 45, 46, 50, 51, 54, 55, 56, 58, 72, 73, 75, 76, 77, 85, 90, 92, 101, 103, 105, 110, 120, 121, 123, 124, 124, 127, 127, 132, 134, 141, 142, 142, 152, 153, 157], "q = (1/2, 1/2, 1/2)": [43, 43, 50, 50, 51, 51, 57, 57, 74, 74, 74, 74, 79, 79, 84, 84, 91, 91, 105, 105, 110, 110, 122, 122, 125, 125, 130, 130, 132, 132, 142, 142, 150, 150, 155, 155]}, "dispersion_cm-1": {"(ζ, 0, 0)": {"ζ = 0": [0, 0, 0, 37, 40, 47, 47, 49, 54, 58, 65, 68, 69, 75, 81, 82, 86, 91, 99, 103, 113, 115, 116, 124, 125, 126, 126, 131, 132, 132, 137, 144, 156, 160, 164, 168], "ζ = 1/2*": [43, 44, 46, 49, 50, 54, 55, 57, 57, 70, 74, 74, 76, 78, 85, 90, 92, 101, 103, 106, 110, 121, 122, 123, 123, 123, 127, 128, 131, 134, 141, 142, 143, 152, 153, 157], "ζ = 1": [18, 37, 40, 41, 42, 43, 43, 48, 51, 56, 60, 61, 68, 78, 82, 83, 86, 88, 95, 102, 116, 116, 118, 121, 123, 126, 126, 128, 133, 133, 134, 136, 144, 156, 164, 179]}, "(0, ζ, 0)": {"ζ = 0": [0, 0, 0, 37, 40, 47, 47, 49, 54, 58, 65, 68, 69, 75, 81, 82, 91, 99, 101, 103, 113, 116, 118, 118, 125, 126, 126, 127, 132, 132, 133, 137, 144, 156, 161, 180], "ζ = 1/2*": [14, 25, 33, 39, 39, 46, 46, 47, 49, 57, 60, 64, 68, 79, 80, 84, 89, 96, 97, 103, 113, 116, 118, 120, 125, 125, 126, 129, 132, 133, 134, 135, 144, 159, 161, 180], "ζ = 1": [18, 37, 40, 41, 42, 43, 43, 48, 51, 56, 60, 61, 68, 78, 82, 83, 86, 88, 95, 102, 116, 116, 118, 121, 123, 126, 126, 128, 133, 133, 134, 136, 144, 156, 164, 179]}, "(0, 0, ζ)": {"ζ = 0": [0, 0, 0, 38, 40, 47, 47, 49, 54, 58, 65, 68, 69, 75, 82, 86, 87, 91, 99, 103, 113, 115, 116, 118, 124, 126, 126, 132, 132, 133, 135, 137, 156, 160, 164, 175], "ζ = 1/4*": [10, 14, 24, 32, 36, 47, 47, 52, 53, 61, 63, 70, 73, 76, 79, 85, 86, 93, 98, 98, 111, 112, 116, 118, 123, 126, 129, 132, 132, 133, 136, 137, 157, 162, 164, 173], "ζ = 1/2": [20, 20, 26, 26, 42, 42, 48, 48, 57, 57, 74, 74, 76, 76, 82, 82, 84, 84, 96, 96, 111, 111, 117, 117, 125, 125, 131, 131, 132, 132, 137, 137, 160, 160, 169, 169]}}, "density_of_states": {"bin_width_cm-1": 10, "percent_of_modes": [0, 0, 1, 3, 11, 9, 5, 9, 7, 8, 5, 4, 13, 10, 7, 6, 2, 1]}, "mean_frequency_cm-1": 96, "mean_frequency_by_element_cm-1": {"Ag": 84, "Ba": 75, "Y": 122, "Te": 99}, "debye_temperature_of_the_mean_frequency_K": 185, "widest_gap_cm-1": 0, "zero_point_energy_meV_per_atom": 17.9, "vibrational_free_energy_meV_per_atom": {"50 K": 16, "100 K": 8, "200 K": -23, "298 K": -66, "600 K": -242, "1000 K": -535}, "vibrational_entropy_J_per_K_mol_atoms": {"50 K": 9.0, "100 K": 21.3, "200 K": 37.0, "298 K": 46.7, "600 K": 63.9, "1000 K": 76.6}, "isochoric_heat_capacity_J_per_K_mol_atoms": {"50 K": 13.9, "100 K": 21.0, "200 K": 23.8, "298 K": 24.4, "600 K": 24.8, "1000 K": 24.9}, "isochoric_specific_heat_at_298_K_J_per_g_K": 0.204, "mean_on_site_force_constant_N_per_m": {"Ag": 55, "Ba": 51, "Y": 86, "Te": 84}, "rms_displacement_along_one_axis_at_298_K_Å": {"Ag": 0.138, "Ba": 0.122, "Y": 0.105, "Te": 0.106}, "rms_displacement_along_one_axis_at_0_K_Å": {"Ag": 0.049, "Ba": 0.044, "Y": 0.043, "Te": 0.04}, "rms_displacement_by_axis_at_298_K_Å": {"Ag": {"a": 0.144, "b": 0.137, "c": 0.135}, "Ba": {"a": 0.101, "b": 0.122, "c": 0.141}, "Y": {"a": 0.101, "b": 0.11, "c": 0.104}, "Te": {"a": 0.104, "b": 0.108, "c": 0.107}}}, "structure": {"cell": {"a": 4.505, "b": 14.955, "c": 11.417}, "sites": [["Ag", "4c", 0, 0.4683, 0.25], ["Ba", "4c", 0, 0.7551, 0.25], ["Y", "4a", 0, 0, 0], ["Te", "4c", 0, 0.0797, 0.25], ["Te", "8f", 0, 0.3608, 0.0509]], "relaxed_in": "r²SCAN+rVV10", "starting_structure": "a measured one from the Crystallography Open Database"}, "ground_state": {"method": "r²SCAN+rVV10", "program": "dft", "energy_above_hull_meV_per_atom": 0, "magnetic_order": "none"}, "notes_on_the_results": {"notes": ["The zone's boundary is listed only where a wave doubles the cell. The softest mode there has 55% of its kinetic energy on Te, 20% on Y and 19% on Ba, and moves the atoms mostly along c. Y moves furthest.", "The spectrum has no gap wider than 6 cm⁻¹."]}, "run_times": {"this_property": ["r²SCAN+rVV10 single point (12 atoms, 96 k-points): 34 s on 4 vCPUs (AMD EPYC).", "r²SCAN+rVV10 single point, 56 runs: from 17 s (12 atoms, 96 k-points) to 56 s (24 atoms, 48 k-points) on 16 vCPUs (AMD EPYC), summing to 38 min.", "r²SCAN DFPT permittivity and Born charges with their ground state (12 atoms, 81 k-points, further k-points of its own for the field's response): 52 s on 16 vCPUs (AMD EPYC).", "phonopy, phonon spectrum and thermal properties from given force constants (12 atoms): 3 s on 4 vCPUs (AMD EPYC).", "phonopy, phonon density of states from given force constants (12 atoms): 2 s on 4 vCPUs (AMD EPYC).", "phonopy, phonon dispersion from given force constants (12 atoms): 2 s on 4 vCPUs (AMD EPYC).", "Together these used 10 vCPU-hours."]}}